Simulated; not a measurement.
{"formula": "La3Mo4O16F", "space_group": "P-1", "property": "point defect", "of": {"defect": "Mo vacancy", "site_is_one_of": [["Mo", "2i", 0.1603, 0.4255, 0.8309], ["Mo", "2i", 0.2286, 0.2598, 0.4883], ["Mo", "2i", 0.3089, 0.0918, 0.015], ["Mo", "2i", 0.4003, 0.9246, 0.6715]]}, "method": {"name": "r²SCAN supercell at one k-point, searched from several starting structures in PBEsol, corrected for its size, and set against HSE06's band edges", "program": "VASP 6.6.1, with our DFT code for the band edges and the permittivity, and pydefect 0.10.1 for the correction"}, "notes": ["Charges from +4 to −6 were calculated, in a supercell of 96 atoms whose images lie 9.4 Å apart. There, at one mean-value k-point, away from Γ, VASP relaxed 88 defect structures with PBEsol, and then, with r²SCAN, the best at each charge that the defect held. A relaxation stops, often at its first step in the second functional, once it is predicted to gain under 4 meV more in the first or 8 meV in the second, and that gain is counted. One that runs out of steps may have up to 50 meV left. The size correction (after Kumagai and Oba) uses a static permittivity of 11.8 to 14.1 by axis. Of the four sites that Mo has, only three were calculated.", "Only the nearest neighbours are listed, so longer bonds may be left out.", "The remaining notes are on the crystal's structure and ground state.", "In a wide-gap oxide of Ti, V, Nb, Ta, Mo or W, the gap in r²SCAN is typically 0 to 15% below the measured edge of absorption, by our tests."], "caution": "Some of these results are doubtful; see the notes after them.", "values": {"stable_charges": null, "transition_levels": null, "formation_energy_with_fermi_level_at_valence_band_top_eV": null, "formation_energy_with_fermi_level_in_mid_gap_eV": null}, "structure": {"cell": {"a": 7.255, "b": 7.461, "c": 14.74, "alpha": 102.36, "beta": 101.33, "gamma": 100.24}, "sites": [["La", "2i", 0.1085, 0.1643, 0.2389], ["La", "2i", 0.2162, 0.7206, 0.3774], ["La", "2i", 0.2797, 0.6555, 0.1052], ["Mo", "2i", 0.1603, 0.4255, 0.8309], ["Mo", "2i", 0.2286, 0.2598, 0.4883], ["Mo", "2i", 0.3089, 0.0918, 0.015], ["Mo", "2i", 0.4003, 0.9246, 0.6715], ["O", "2i", 0.0291, 0.7859, 0.2139], ["O", "2i", 0.0697, 0.2275, 0.5616], ["O", "2i", 0.0915, 0.5448, 0.9321], ["O", "2i", 0.1249, 0.543, 0.7412], ["O", "2i", 0.1429, 0.9613, 0.9081], ["O", "2i", 0.164, 0.4168, 0.4186], ["O", "2i", 0.191, 0.9176, 0.7151], ["O", "2i", 0.2086, 0.0572, 0.3921], ["O", "2i", 0.24, 0.3051, 0.0436], ["O", "2i", 0.2631, 0.9957, 0.1141], ["O", "2i", 0.3346, 0.8928, 0.5466], ["O", "2i", 0.3951, 0.388, 0.8611], ["O", "2i", 0.4349, 0.8498, 0.2765], ["O", "2i", 0.4505, 0.8272, 0.0001], ["O", "2i", 0.4635, 0.3375, 0.5595], ["O", "2i", 0.4752, 0.2444, 0.3], ["F", "2i", 0.2317, 0.4854, 0.2309]], "relaxed_in": "r²SCAN", "starting_structure": "a calculated one from the Materials Project"}, "ground_state": {"method": "r²SCAN", "program": "our DFT code", "energy_above_hull_meV_per_atom": 8, "magnetic_order": "none"}, "notes_on_the_results": {"notes": ["The band edges are HSE06's, by our DFT code, 5.1 eV apart. Aligned by the mean electrostatic potential, HSE06's valence-band top lies 0.69 eV below r²SCAN's, and its conduction-band bottom 0.40 eV above r²SCAN's, whose gap is 4.00 eV with the supercell's settings. Unless it is said below, a deep level stays put while those edges move, so its depth changes by that edge's shift.", "The defect's levels aren't settled, since at a charge of −6 a run didn't finish or didn't settle.", "The study goes on without counting those runs of the defect, so none of the numbers below is settled. That leaves no calculated state at a charge of −6, though one there may be stable. It may lie far lower, so any formation energy below may be far too high, and any charge beyond those that were calculated is a guess. The perfect crystal itself may gain by the distortion that one of the defect's states sets off. As the Fermi level rises through the gap, the defect's charge goes from +3 to +2, then +1, then −1, then −3, then −4. (+3/+2) lies 0.92 eV above the valence-band top and 4.17 eV below the conduction-band bottom. (+2/+1) lies 1.20 eV above the valence-band top and 3.89 eV below the conduction-band bottom. (+1/−1) lies 2.69 eV above the valence-band top and 2.40 eV below the conduction-band bottom. It takes more than one electron at once, but there the charge 0 lies 0.10 eV higher, so near that a negative U isn't shown. (−1/−3) lies 3.24 eV above the valence-band top and 1.85 eV below the conduction-band bottom. It takes more than one electron at once, but there the charge −2 lies 0.04 eV higher, so near that a negative U isn't shown. (−3/−4) lies 3.85 eV above the valence-band top and 1.24 eV below the conduction-band bottom.", "At a charge of −4, one O atom nearby moves 2.8 Å away from the site, and then has 1 Mo at 2.04 Å and 2 La at 2.26 to 2.32 Å, while 2 other O atoms move 1.8 to 1.9 Å, and two O have formed a bond of 1.45 Å. At a charge of −3, with one unpaired electron and 95% of the atoms' spin on two O, one O atom nearby moves 2.7 Å away from the site, and then has 1 Mo at 2.02 Å and 2 La at 2.27 to 2.32 Å, while 2 other O atoms move 1.7 to 1.9 Å, and two O have formed a bond of 1.32 Å. At a charge of −1, with one unpaired electron and 97% of the atoms' spin on three O, one O atom nearby moves 2.9 Å, into the empty site, and then has 1 O at 1.35 Å, while 2 other O atoms move 1.5 to 1.7 Å, and 3 atoms have between them formed 2 O–O bonds of 1.35 Å. At a charge of +1, with one unpaired electron and 98% of the atoms' spin on four O, one O atom nearby moves 1.9 Å, into the empty site, and then has 2 O at 1.32 to 1.53 Å, while one other O atom moves 1.9 Å towards the site, and 4 atoms have between them formed 3 O–O bonds of 1.31 to 1.53 Å. At a charge of +2, one O atom nearby moves 1.9 Å, and then has 1 O at 1.21 Å, while one other O atom moves 1.8 Å, and 4 atoms have between them formed 2 O–O bonds of 1.21 to 1.24 Å.", "Formation energy, not settled: 5.95 eV with the Fermi level in mid-gap (1.29 eV at the valence-band top and −1.26 eV at the conduction-band bottom), under the conditions of growth that favour the defect most, with a chemical potential, counted from the element at 0 K, of −5.36 eV for Mo, in equilibrium with O₂ gas at 1000 K and 1 bar, solid La₂Mo₃O₁₂ from the Materials Project and solid La₆Mo₈O₃₃. Under the conditions that favour it least, it costs 3.70 eV more. Where the energy is below zero, the defect would form until it had moved the Fermi level. These energies put the crystal 8 meV per atom above its competing phases of other formulas, which is within the functional's error, so it is taken as level with them, which narrows the chemical potentials' range or fixes them.", "At a charge of −1 the defect can capture a hole from the valence-band top, which frees 2.59 eV. Its luminescence isn't settled, since the run at a charge of 0 with the atoms held didn't finish. This capture is at the level (0/−1), 2.59 eV above the valence-band top and 2.50 eV below the conduction-band bottom. That isn't among the levels above, since the state at a charge of 0 misses being stable by 0.10 eV where it comes nearest. In that state, one O atom nearby moves 1.6 Å, into the empty site, and then has 2 O at 1.33 to 1.49 Å, while one other O atom moves 1.6 Å towards the site, and 4 atoms have between them formed 3 O–O bonds of 1.33 to 1.51 Å.", "At a charge of −3, −4 and −6 at least one starting structure didn't settle, or rearranged the whole cell, and is left out. It didn't settle on every site, so a lower one may have been missed. At a charge of −4 or above, the vacancy's holes can bond the anions around it in many ways. So further starting structures brought those anions together, or moved one towards the empty site. The most promising new structures, if any, were also relaxed in r²SCAN, and count where it finds them clearly lower. A still lower one isn't ruled out."], "on_the_method": {"known_error": "This sort of defect wasn't checked systematically, but donors' levels deeper than 0.1 eV were 0.4 eV from measured ones on average, and anion vacancies' 0.6 eV; formation energies were 0.5 eV off for Schottky and Frenkel pairs, nearly all in halides, and a like calculation of neutral oxygen vacancies was 0.8 eV off."}}, "run_times": {"this_property": ["Our DFT code, r²SCAN single point (48 atoms, 18 k-points): 17 s on 16 vCPUs (AMD EPYC).", "Our DFT code, HSE06 single point with band energies (48 atoms, 8 k-points, bands at 5 k-points): 8.1 min on 32 vCPUs (AMD EPYC).", "Our DFT code, r²SCAN single point with band energies (48 atoms, 32 k-points, bands at 4 k-points): 11 s on 16 vCPUs (AMD EPYC).", "Our DFT code, r²SCAN DFPT Γ-point phonons, permittivity and Born charges with their ground state (48 atoms, 18 k-points, further k-points of its own for the field's response): 5.0 min on 16 vCPUs (AMD EPYC).", "pydefect, finite-size charge corrections, 85 runs: 2 to 3 s each on 4 vCPUs, summing to 3.7 min.", "Its runs, timed or not, include those on the perfect crystal, and any on an element, but not those behind its hull of competing phases."]}}